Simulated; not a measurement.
{"formula": "BiZrGe2O8", "space_group": "I-4m2", "property": "plasma frequency and Fermi velocity", "method": {"name": "r²SCAN", "program": "The DFT code and BoltzTraP2 26.3.1", "known_error": "In our tests on 28 metals, its plasma frequencies missed the measured ones by 13% in the median and were mostly too high, most of all in the magnets Fe and FeSn, at 1.7 and 2.6 times the measured."}, "notes": ["BoltzTraP2 interpolated the bands from 349 irreducible k-points. The sums over the Fermi surface are at 300 K, without spin–orbit coupling. The plasma frequency is Drude's, unscreened. All electrons are taken to have one mean free path λ, which isn't calculated. Correlations that make electrons heavier are left out."], "caution": "The crystal's structure or ground state is in some doubt; see the notes after the results.", "values": {"plasma_frequency_eV": 2.4, "rms_fermi_velocity_1e5_m_per_s": 3.71, "resistivity_times_mean_free_path_1e-16_ohm_m2": 33.8, "lowest_plasma_frequency_eV": 0.31, "highest_plasma_frequency_eV": 2.93, "resistivity_times_mean_free_path_along_best_axis_1e-16_ohm_m2": 22.7, "resistivity_times_mean_free_path_along_worst_axis_1e-16_ohm_m2": null}, "structure": {"cell": {"a": 6.849, "c": 6.388}, "sites": [["Bi", "2a", 0, 0, 0], ["Zr", "2c", 0, 0.5, 0.25], ["Ge", "2b", 0, 0, 0.5], ["Ge", "2d", 0, 0.5, 0.75], ["O", "8i", 0.1921, 0, 0.6816], ["O", "8i", 0.3224, 0, 0.0533]], "relaxed_in": "r²SCAN", "starting_structure": "a calculated one from the Alexandria database"}, "ground_state": {"method": "r²SCAN", "program": "dft", "energy_above_hull_meV_per_atom": 93, "magnetic_order": "none"}, "notes_on_the_results": {"notes": ["The plasma frequency is 2.93 eV in the ab plane and 0.31 along c, with a root mean square of 2.40. On their own k-mesh, these sums have 0.20 states per eV and atom at the Fermi level.", "The resistivity times λ is 22.7 × 10⁻¹⁶ Ω m² in the ab plane and 2000 along c, with a harmonic mean of 33.8. A product of over 999 isn't given as a value, since it is only rough, and the k-mesh's noise can make it far too low.", "The remaining notes are on the crystal's structure and ground state.", "The ground state's Fermi level lies about 0.7 eV below a gap of about 3.0 eV, with 1 hole between them for every 12 atoms.", "By the formula's charges, its Bi has a partly filled s shell, so in the real crystal those ions may split into two valences and open a gap. In our tests BaBiO₃, SrBiO₃ and BiO₂ were metals with one Bi site, but had gaps in lower forms with two."]}, "run_times": {"this_property": ["r²SCAN single point with band energies (12 atoms, 7×7×7 k-mesh, bands at 59 k-points): 22 s on 4 vCPUs (AMD EPYC).", "r²SCAN single point with band energies, 4 runs (12 atoms, 7×7×7 k-mesh): from 11 s (bands at 138 k-points) to 27 s (bands at 320 k-points) on 16 vCPUs (AMD EPYC), summing to 81 s.", "BoltzTraP2, band interpolation and Boltzmann transport, 3 runs (12 atoms, 1 band): from 2 s (349 irreducible k-points) to 3 s (138 irreducible k-points) on 4 vCPUs (AMD EPYC), summing to 8 s.", "Together these used 24 vCPU-minutes."]}}